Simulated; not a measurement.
{"formula": "YSiS3", "space_group": "P2_1/c", "property": "refractive index and optical absorption", "method": {"name": "r²SCAN by independent particles, moved to HSE06's gap, without excitons, local fields, phonons or spin–orbit coupling", "program": "dft", "known_error": "In our tests on 54 crystals with direct gaps over 1.2 eV, it missed the refractive index measured below the gap by 3% on average, while Abbe numbers were about a quarter too high, and absorption near the edge was often only half the measured."}, "notes": ["The onsets share the error of HSE06's gap. In our tests on 150 semiconductors to which it gave 1 to 4 eV, HSE06 missed the measured gap by 0.3 eV on average, and was up to about 1 eV too narrow in ionic ones.", "Coordinates of k are in the reciprocal axes of the conventional cell.", "The remaining notes are on the crystal's structure and ground state.", "The gap in r²SCAN is typically 20 to 30% too narrow, by our tests."], "values": {"refractive_index_at_long_wavelengths": 2.48, "electronic_permittivity": 6.16, "refractive_index_at_589_nm": 2.61, "refractive_index_at_589_nm_by_polarisation": {"at 53° from a": 2.6, "at 20° from c": 2.62, "along b": 2.62}, "birefringence_at_long_wavelengths": 0.019, "birefringence_at_589_nm": 0.018, "abbe_number": 15, "onset_of_direct_absorption_at_1_per_μm_eV": 3.32, "onset_above_band_gap_eV": 0.27, "onset_of_direct_absorption_at_10_per_μm_eV": 3.7, "direct_absorption_at_589_nm_per_μm": 0, "efficiency_of_an_ideal_solar_cell_0.5_μm_thick_by_direct_absorption_percent": 1.9}, "structure": {"cell": {"a": 6.489, "b": 7.182, "c": 10.977, "beta": 123.32}, "sites": [["Y", "4e", 0.2095, 0.1255, 0.2532], ["Si", "4e", 0.148, 0.6059, 0.067], ["S", "4e", 0.0684, 0.1767, 0.9247], ["S", "4e", 0.2817, 0.6901, 0.9382], ["S", "4e", 0.4164, 0.0221, 0.765]], "relaxed_in": "r²SCAN", "starting_structure": "a calculated one from the Alexandria database"}, "ground_state": {"method": "r²SCAN", "program": "dft", "energy_above_hull_meV_per_atom": 32, "magnetic_order": "none"}, "notes_on_the_results": {"notes": ["Every transition is moved up by 0.61 eV, which makes the least direct gap 3.31 eV, as in HSE06. The band gap in HSE06 is 3.05 eV, and without phonons nothing is absorbed between the two.", "The transition across r²SCAN's least direct gap, at a point near k = (0.18, 0, −0.24), is weak: its Kane energy 2|p|²/m is 0.10 eV, as a mean over polarisations. The first transition at that point whose mean Kane energy is 1 eV or more lies 1.43 eV higher.", "The polarisations' onsets lie close together: their spread, from where one reaches 1 per μm to where all do, is 0.04 eV.", "Up to 10 eV, the mean ε₂, smoothed, has a peak of 10 at 6.0 eV.", "Sunlight (AM1.5G) offers 1.6 mA/cm² above the band gap of 3.05 eV, of which a film 500 nm thick on a mirror, with no reflection at its front, absorbs 0.8 by direct transitions. With only the radiative loss of a perfect absorber with that gap, a film's efficiency would be 1.9%."]}, "run_times": {"this_property": ["HSE06 single point with band energies (20 atoms, 30 k-points, bands at 9 k-points): 56 s on 16 vCPUs (AMD EPYC).", "r²SCAN single point with independent-particle optics, 2 runs (20 atoms, 40 k-points): 47 s (1 k-point for the optics, 58 empty bands) and 20 min (101 empty bands) on 4 vCPUs (AMD EPYC).", "Together these used 1.7 vCPU-hours."]}}